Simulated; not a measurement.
{"formula": "Cs4Rb3TlI8", "space_group": "R-3m", "property": "orbital make-up of the electronic states", "method": {"name": "r²SCAN+rVV10, with Löwdin's projections of the states", "program": "our DFT code", "known_error": "In our tests on 61 crystals, our DFT code and VASP agreed within 0.05 eV on a centre and 1 point on a share nine times in ten, but another choice of orbitals often changes a share by 10 to 60% of itself, and typically moves a centre by 0.1 eV, or by 0.3 for an early metal's d and 0.7 for a metal's p."}, "notes": ["Our DFT code projects the states on free atoms' orbitals, made orthogonal by Löwdin's method, and our own script averages over energy, so counts and shares are approximate.", "A shell's centre is the mean energy of the middle 80% of its filled states, over all its element's atoms, and its marks are the means around their 10% and 90% points. Its count includes its share of the bonds, so a formally empty shell has one too.", "Energies are from the valence-band top, and states are counted down to −17 eV. A shell may have gaps between its marks, so its centre is a mean and needn't be a level. Weight in a distant band can pull a mark far out, and the centre too.", "The shares of the highest filled and the lowest empty state are means over any states that are degenerate with them. Those within 0.3 eV can differ, since a flatter band nearby can outweigh that state.", "The empty d shell of Cs isn't projected on, so the other atoms' shares take in part of that weight.", "These states are calculated without spin–orbit coupling, which would split Cs 5p, I 5p, Rb 4p and Tl 6p.", "The remaining notes are on the crystal's structure and ground state.", "Without spin–orbit coupling, the gap in r²SCAN+rVV10 of a halide of Tl or Pb is typically about 10% too narrow.", "With spin–orbit coupling a gap in r²SCAN+rVV10 is usually too narrow, so it needn't be nearer the real one than the gap without."], "caution": "Some of these results are doubtful; see the notes after them.", "structure": {"cell": {"a": 10.494, "c": 25.892}, "sites": [["Cs", "3a", 0, 0, 0], ["Cs", "9e", 0.5, 0, 0], ["Rb", "9d", 0.5, 0, 0.5], ["Tl", "3b", 0, 0, 0.5], ["I", "6c", 0, 0, 0.2449], ["I", "18h", 0.1637, 0.8363, 0.5769]], "relaxed_in": "r²SCAN+rVV10", "starting_structure": "a calculated one from the Alexandria database"}, "values": {"filled_shells": {"Cs 5p": {"electrons_per_atom": 6.0, "centre_eV": -7.25, "lower_mark_eV": -7.4, "upper_mark_eV": -7.2}, "Rb 4p": {"electrons_per_atom": 6.0, "centre_eV": -9.69, "lower_mark_eV": -9.8, "upper_mark_eV": -9.6}, "Tl 6s": {"electrons_per_atom": 2.0, "centre_eV": -3.62, "lower_mark_eV": -4.1, "upper_mark_eV": -0.1}, "Tl 6p": {"electrons_per_atom": 0.9, "centre_eV": null, "lower_mark_eV": null, "upper_mark_eV": -0.9}, "I 5p": {"electrons_per_atom": 5.7, "centre_eV": -0.78, "lower_mark_eV": -1.2, "upper_mark_eV": -0.5}}, "shares_within_0.3_eV_of_the_valence_band_top_percent": {"I 5p": 79, "Tl 6s": 18, "the rest": 3}, "shares_within_0.3_eV_of_the_conduction_band_bottom_percent": {"Tl 6p": 50, "I 5p": 6, "the rest": 43}, "shares_of_the_highest_filled_state_percent": {"I 5p": 79, "Tl 6s": 18, "the rest": 2}, "shares_of_the_lowest_empty_state_percent": {"Tl 6p": 57, "I 5p": 5, "the rest": 37}}, "ground_state": {"method": "r²SCAN+rVV10", "program": "our DFT code", "energy_above_hull_meV_per_atom": 29, "magnetic_order": "none"}, "notes_on_the_results": {"notes": ["Part of Tl 6p lies far down, among the s bands, which pull its lower mark down to −11.0 eV, and can pull its centre too, which comes out at −2.36 eV, so neither is given as a value.", "The highest energy at which Cs 5p holds most of the states is −7.09 eV, and the next band begins 3.00 eV above that. The highest energy at which Rb 4p holds most of the states is −9.54 eV, and the next band begins 2.10 eV above that.", "The rest of the states lies in shells that aren't named, such as most elements' outer s, or in no orbital, as between the atoms. At the conduction-band bottom it is so large that the named shells are a poor description. Most metals' empty p shells aren't projected on, so their neighbours' counts and shares take in part of that weight."]}, "run_times": {"this_property": ["Our DFT code, r²SCAN+rVV10 single point with density of states (16 atoms, 3×3×3 k-mesh, 7×7×7 k-mesh for the density of states): 81 s on 16 vCPUs (Intel Xeon)."]}}